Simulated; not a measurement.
{"formula": "LiOH·H2O", "space_group": "C2/m", "property": "effective masses", "method": {"name": "r²SCAN+rVV10 without spin–orbit coupling or phonons, as the bare bands' conductivity masses, averaged over each edge's carriers at 300 K", "program": "The DFT code and BoltzTraP2 26.3.1", "known_error": "We have no test on bands as narrow as its holes', whose masses depend strongly on the functional, and whose real carriers often hop as small polarons, while in our tests the electrons' masses of 12 semiconductors were 8% off HSE06's."}, "notes": ["A carrier's mass is the harmonic mean over directions.", "The distance to the next band is the least at one k-point, among the states within 0.1 eV of the edge.", "Coordinates of k are in the reciprocal axes of the conventional cell.", "The remaining notes are on the crystal's structure and ground state.", "The gap in r²SCAN+rVV10 is typically 20 to 30% too narrow, by our tests."], "caution": "The crystal's structure or ground state is in some doubt; see the notes after the results.", "values": {"electron_mass_mₑ": 0.56, "electron_masses_by_direction_mₑ": {"at 5° from c": 0.48, "at 5° from the normal to the bc plane": 0.6, "along b": 0.61}, "electron_density_of_states_mass_mₑ": 0.55, "effective_density_of_conduction_states_at_300_K_per_cm3": 1e+19, "conduction_bottom_at": "Γ", "distance_to_the_next_conduction_band_eV": 2.75, "hole_mass_mₑ": 4.3, "hole_masses_by_direction_mₑ": {"at 19° from the normal to the bc plane": 2.8, "along b": 3.4, "at 19° from c": 21}, "hole_density_of_states_mass_mₑ": 5.8, "effective_density_of_valence_states_at_300_K_per_cm3": 3.5e+20, "valence_top_at": "zone-boundary point k = (1, 0, −0.5)", "distance_to_the_next_valence_band_eV": 0.12}, "structure": {"cell": {"a": 7.25, "b": 8.208, "c": 3.127, "beta": 109.18}, "sites": [["Li", "4g", 0, 0.1524, 0], ["O", "4h", 0, 0.2934, 0.5], ["O", "4i", 0.2158, 0, 0.0976], ["H", "4i", 0.2396, 0, 0.8108], ["H", "8j", 0.1127, 0.3686, 0.6457]], "relaxed_in": "r²SCAN+rVV10", "starting_structure": "a measured one from the Crystallography Open Database"}, "ground_state": {"method": "r²SCAN+rVV10", "program": "dft", "energy_above_hull_meV_per_atom": 0, "magnetic_order": "none"}, "notes_on_the_results": {"notes": ["The remaining notes are on the crystal's structure and ground state.", "Learned potentials relaxed some other structures of this formula and put them higher, and DFT didn't calculate them, so one may still be lower."]}, "run_times": {"this_property": ["r²SCAN+rVV10 single point with band energies, 5 runs (12 atoms, 112 k-points): from 4 s to 6 s (both of those: bands at 320 k-points) on 16 vCPUs (AMD EPYC), summing to 26 s.", "BoltzTraP2, band interpolation and Boltzmann transport (12 atoms, 4 bands, 696 irreducible k-points): 13 s on 4 vCPUs (Intel Xeon).", "Together these used 7.8 vCPU-minutes."]}}